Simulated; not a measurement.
{"formula": "Ba2GeTe2F2", "space_group": "P-4m2", "property": "Raman spectrum", "method": {"name": "harmonic modes at Γ, from force constants by displacements in r²SCAN+rVV10, and Born charges and Raman tensors by perturbation theory in r²SCAN, with Placzek's formula for a powder's areas at 532 nm and 300 K, off resonance", "program": "The DFT code, with our own scripts for the modes, their symmetries and their areas", "known_error": "In our tests on 40 insulators, half of 110 measured Raman lines were met within 1.4%, and nine in ten within 7%; the line of largest area was the one that is measured strongest in 8 of 10 crystals (whose spectra we took from memory), and no efficiency was set against a measured one."}, "notes": ["Strongest means of largest area. Widths aren't calculated, and a narrow line may stand taller.", "Only a few kinds of bond are examined in naming a mode's motion, so it may also stretch others.", "Stability away from Γ wasn't calculated.", "The values leave out spin–orbit coupling.", "The remaining notes are on the crystal's structure and ground state.", "Without spin–orbit coupling, a narrow gap in r²SCAN+rVV10 of a compound of Sb, Te, Hg or Tl can be too wide as well as too narrow.", "With spin–orbit coupling a gap in r²SCAN+rVV10 is usually too narrow, so it needn't be nearer the real one than the gap without."], "caution": "Some of these results are doubtful; see the notes after them.", "structure": {"cell": {"a": 4.481, "c": 10.038}, "sites": [["Ba", "2g", 0, 0.5, 0.3584], ["Ge", "1a", 0, 0, 0], ["Te", "2g", 0, 0.5, 0.8158], ["F", "1c", 0.5, 0.5, 0.5], ["F", "1d", 0, 0, 0.5]], "relaxed_in": "r²SCAN+rVV10", "starting_structure": "a calculated one from the Open Quantum Materials Database"}, "values": {"lines_allowed_by_symmetry": 12, "strongest_line_cm-1": 92, "strongest_line_percent_of_area": 54, "strongest_line_efficiency_1e-9_per_cm_per_sr": 6100, "total_efficiency_1e-9_per_cm_per_sr": 11000, "lines": [{"frequency_cm-1": 34, "symmetry": "E", "area_percent_of_strongest": null, "kinetic_energy_and_motion": "Te 85%"}, {"frequency_cm-1": 71, "symmetry": "E", "area_percent_of_strongest": 4, "kinetic_energy_and_motion": "Ba 45%, Te 26%, Ge 24%"}, {"frequency_cm-1": 72, "symmetry": "B2", "area_percent_of_strongest": 12, "kinetic_energy_and_motion": "Ba 50%, Te 45%"}, {"frequency_cm-1": 92, "symmetry": "A1", "area_percent_of_strongest": 100, "kinetic_energy_and_motion": "Te 78%, Ba 22%"}, {"frequency_cm-1": 96, "symmetry": "E", "area_percent_of_strongest": 3, "kinetic_energy_and_motion": "Ba 85%"}, {"frequency_cm-1": 121, "symmetry": "E", "area_percent_of_strongest": 12, "kinetic_energy_and_motion": "Ge 60%, Te 37%"}, {"frequency_cm-1": 128, "symmetry": "A1", "area_percent_of_strongest": 12, "kinetic_energy_and_motion": "Ba 78%, Te 22%"}, {"frequency_cm-1": 156, "symmetry": "B2", "area_percent_of_strongest": 36, "kinetic_energy_and_motion": "Ge 80%"}, {"frequency_cm-1": 203, "symmetry": "B2", "area_percent_of_strongest": 8, "kinetic_energy_and_motion": "F 100%; stretches Ba–F"}, {"frequency_cm-1": 204, "symmetry": "E", "area_percent_of_strongest": "<1", "kinetic_energy_and_motion": "F 88%; stretches Ba–F"}, {"frequency_cm-1": 236, "symmetry": "E", "area_percent_of_strongest": "<1", "kinetic_energy_and_motion": "F 98%; stretches Ba–F"}, {"frequency_cm-1": 253, "symmetry": "B2", "area_percent_of_strongest": "<1", "kinetic_energy_and_motion": "F 85%; stretches Ba–F"}], "optical_modes_by_where_symmetry_allows_them": {"Raman": "2A1", "Raman and infrared": "4B2 + 6E"}, "mean_electronic_permittivity": 6.47}, "ground_state": {"method": "r²SCAN+rVV10", "program": "dft", "energy_above_hull_meV_per_atom": 97, "magnetic_order": "none"}, "notes_on_the_results": {"notes": ["Its lines under 50 cm⁻¹ aren't counted among the strongest, in the shares or in the efficiencies. They lie close to the laser's own line, and their areas go nearly as the inverse square of an unsure frequency. As calculated, and in percent of the strongest line above 50 cm⁻¹, the area is 12 at 34 cm⁻¹.", "In the vibration at 92 cm⁻¹, with the largest move of an atom taken as 0.1 Å, the first-order changes of length include +0.03 Å for Ba–F (2.65 Å long), −0.06 Å for Ge–Te (2.91 Å long) and +0.02 Å for Ba–Te (3.62 Å long).", "With a least direct gap of only 1.33 eV in r²SCAN+rVV10, the Raman strengths are rough, and in our test a gap of 1.2 eV gave ZnO the wrong strongest line. They grow fast as a gap narrows, so any error in the gap shows in them, and a laser of 2.33 eV that is near the real gap, or above it, gives other strengths, by resonance.", "Polar modes are given at their transverse frequencies, with only the Raman area that is scattered within about 15 cm⁻¹ of those. Their longitudinal and oblique waves scatter at other frequencies, up to 322 cm⁻¹, and are left out of the lines, the total and the shares.", "The remaining notes are on the crystal's structure and ground state.", "In a separate calculation of its elastic constants at 0 K, a strain lowered the structure's energy, so it came out mechanically unstable. These values are for it undistorted."]}, "run_times": {"this_property": ["r²SCAN+rVV10 finite-difference Γ-point phonons with their ground state (7 atoms, 100 k-points): 68 s on 16 vCPUs (Intel Xeon).", "r²SCAN DFPT permittivity and Born charges with their ground state (7 atoms, 100 k-points, further k-points of its own for the field's response): 20 s on 16 vCPUs (Intel Xeon).", "r²SCAN DFPT Raman tensors and χ⁽²⁾ with their ground state (7 atoms, 75 k-points, 324-point k-mesh for the density and further k-points of its own for the field's response): 2.5 min on 16 vCPUs (AMD EPYC).", "Together these used 63 vCPU-minutes."]}}